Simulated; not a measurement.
{"material": "amorphous SiO₂/largely crystalline HfO₂ with an oxide layer of 75% Ac and 25% Mg", "family": "dipole layers between amorphous silica and largely crystalline hafnia", "design": {"dopant": "Mg", "codopant": "Ac", "share": 75}, "added_cations_1e14_per_cm2": {"Ac": 5.44, "Mg": 1.81}, "method": "Learned potentials made this structure. NEP89 quenched the two films, and PET-MAD relaxed them, and then, with every mass set to 25 u, melted the middle of the stack at 5000 K, held it at 3200 K for 4.5 ps, cooled it to 1400 K in 9 ps and then to 100 K, and relaxed it. r²SCAN at 500 eV (PAW, Γ point, dipole correction) then relaxed it for up to 12 steps, towards 0.12 eV/Å. Atoms tagged 0 stayed where the potentials put them, and those tagged 2 moved as one body. The undoped stacks' and crystalline oxides' values were calculated beforehand in the DFT code, with the same PAW files. A threshold shift is the vacuum step of a blank, which is the same stack with a layer of HfO₂, less this stack's.", "check_against_measurements": "This method missed its check: for six elements, differences between mean shifts were 0.32 V off, where 0.25 was allowed and predicting no change gives 0.44. That supports a large change's direction, and not its size. The other quantities are unchecked. No measured shift was compared for Ac.", "limits": "There is no silicon channel, gate metal or fixed charge, and the layer was put at the interface by hand. The potentials have no explicit long-range electrostatics. PET-MAD's energies favour large dipoles more than r²SCAN's do, so it probably exaggerates differences between layers. The slab's free faces can set its gap. The melt's height is fixed by an assumed volume for each oxide, which the added thickness mostly repeats.", "note": "This is one small glass. Its step scatters from glass to glass by 0.6 to 1.2 V, depending on the layer, so only the mean of many is a prediction. A state's shares are as the DFT code divides it among the atoms, and another division would give other shares.", "zero_of_the_shifts": "The blank only adds HfO₂ to HfO₂, which should shift nothing, yet its vacuum step lies 0.26 ± 0.05 V from that of the stack with no layer, for an unknown cause. So the zero of these shifts is unsure by about that much, and those from the blank were mostly more negative than the measured ones.", "threshold_shift_of_all_cells_V": {"mean": -0.437, "standard_error": 0.076, "cells": 127, "mean_from_the_stack_with_no_layer": -0.168}, "r2SCAN": {"vacuum_step_hafnia_less_silica_eV": -1.683, "slab_gap_eV": 3.935, "highest_filled_state_shares": {"Si": 0.02, "O": 0.94, "Hf": 0.02, "Ac": 0.02, "Mg": 0.0}, "lowest_empty_state_shares": {"Si": 0.0, "O": 0.41, "Hf": 0.59, "Ac": 0.0, "Mg": 0.0}, "threshold_shift_V": -0.183, "largest_force_left_eV_per_angstrom": 0.08, "dopants": {"Ac": {"effective_coordination_number": 6.05, "oxygen_bond_angstrom": 2.553, "share_of_its_oxygens_on_Si": 0.67, "share_of_its_oxygens_on_Hf": 0.48}, "Mg": {"effective_coordination_number": 3.85, "oxygen_bond_angstrom": 1.98, "share_of_its_oxygens_on_Si": 1.0, "share_of_its_oxygens_on_Hf": 0.0}}, "Si_O_Si_bridges": 38, "oxygens_on_one_Si": 20, "O_O_bonds": 0}, "structure_from_the_learned_potentials": {"cell_angstrom": [10.5, 10.5, 29.0], "elements": "Si O O O O Si O Si O O O O O O O O Si O O O O Si Si O Si Si Si Si O O O O O O O O O Si O O O Si Si O O O Si O Si Si Si Si O O Si O O O O O O O Si Si O O Si Si O Si O O O O O O O Hf O O O O O O Hf Hf Hf Hf Hf Hf Hf O O Hf Hf Hf Hf Hf Hf Hf Hf Hf Hf O O O O O Hf O O O Hf O O Hf O O O O O O O O O O O O O Hf O O Hf O O O O O Hf O O O O O Ac O O O Ac O O Ac Ac Ac O O O Ac Mg Mg O O O", "tags": "0000011001100101111111111000100010000001101111100111010010010100111111102211121211121211122221211111122122122111212211122212221222112222111221121111111111111111111", "positions_angstrom": [[9.438, 1.567, 7.148], [3.667, 6.087, 7.307], [10.252, 8.343, 5.527], [7.912, 2.169, 7.301], [0.241, 3.894, 8.429], [1.868, 5.54, 11.6], [7.631, 10.389, 15.509], [0.986, 3.529, 7.056], [6.335, 0.138, 7.062], [4.503, 7.183, 13.913], [7.681, 7.742, 10.075], [3.45, 8.221, 8.831], [4.907, 9.695, 5.17], [1.351, 2.21, 10.369], [9.073, 8.654, 8.027], [0.91, 6.031, 12.824], [10.074, 5.537, 13.596], [6.194, 3.422, 11.347], [1.036, 5.532, 10.236], [5.449, 8.567, 11.16], [3.224, 6.374, 11.647], [6.216, 7.27, 10.554], [10.465, 9.142, 11.764], [10.344, 4.005, 14.12], [10.186, 4.935, 9.516], [6.342, 1.71, 7.418], [2.511, 9.424, 8.24], [1.383, 8.343, 5.731], [10.214, 8.2, 10.438], [2.467, 2.821, 7.178], [5.47, 8.047, 7.111], [5.261, 2.635, 6.601], [10.352, 0.212, 11.053], [9.355, 0.16, 6.367], [1.267, 4.969, 6.382], [10.402, 2.577, 6.292], [9.43, 6.233, 8.767], [3.481, 10.419, 5.582], [10.253, 1.352, 8.542], [1.796, 10.297, 9.37], [5.424, 6.604, 9.303], [2.72, 5.62, 6.061], [6.711, 0.557, 14.372], [6.457, 9.81, 13.285], [5.913, 2.013, 8.986], [7.472, 1.82, 13.755], [2.473, 2.469, 11.509], [7.583, 8.795, 5.782], [6.082, 9.27, 6.247], [5.546, 2.158, 10.567], [4.466, 7.608, 15.478], [9.125, 7.713, 9.333], [2.229, 6.995, 5.297], [1.416, 8.982, 12.452], [9.071, 9.065, 6.438], [2.196, 9.582, 5.012], [3.952, 8.544, 18.28], [1.453, 8.596, 7.337], [3.56, 4.339, 5.394], [6.343, 6.182, 11.73], [3.37, 10.364, 7.223], [9.234, 4.149, 10.523], [4.518, 7.212, 8.12], [3.714, 2.834, 6.081], [9.304, 9.136, 12.866], [9.843, 6.301, 15.063], [4.729, 1.967, 15.955], [5.403, 9.954, 12.024], [3.927, 2.212, 10.863], [0.656, 0.877, 9.78], [1.977, 1.702, 12.821], [3.457, 1.497, 5.151], [0.25, 9.766, 21.961], [3.755, 1.992, 22.17], [8.564, 3.564, 16.195], [0.387, 3.335, 17.916], [10.226, 5.808, 17.889], [7.254, 0.52, 23.55], [5.5, 3.48, 20.442], [7.249, 9.766, 21.963], [8.739, 5.781, 12.769], [6.844, 3.406, 18.299], [1.857, 3.265, 20.187], [5.501, 6.927, 23.981], [8.927, 7.239, 18.61], [3.753, 0.518, 23.549], [7.265, 4.63, 19.838], [7.326, 9.794, 19.917], [5.615, 7.438, 18.086], [2.002, 8.357, 22.446], [9.002, 3.11, 22.466], [9.0, 4.484, 23.935], [2.003, 1.67, 23.985], [0.171, 9.825, 19.701], [5.502, 8.357, 22.446], [2.113, 2.231, 18.198], [0.005, 4.606, 16.204], [6.851, 4.481, 16.382], [3.894, 9.726, 19.864], [3.646, 4.8, 19.92], [5.277, 2.149, 18.912], [7.251, 5.776, 23.56], [3.751, 5.777, 23.56], [3.463, 1.043, 19.143], [9.001, 6.926, 23.981], [5.5, 9.731, 23.913], [5.576, 8.51, 20.29], [2.0, 4.484, 23.934], [5.503, 3.108, 22.466], [5.673, 1.392, 17.124], [6.697, 5.562, 14.766], [0.894, 0.646, 18.365], [0.251, 5.776, 23.559], [2.003, 8.977, 20.234], [3.75, 4.516, 21.981], [0.253, 0.52, 23.549], [8.861, 0.408, 19.307], [5.778, 0.542, 19.944], [4.379, 6.419, 16.674], [0.251, 4.518, 21.979], [5.501, 4.485, 23.934], [7.252, 4.518, 21.98], [10.436, 8.532, 18.171], [0.252, 1.995, 22.17], [9.005, 9.729, 23.914], [2.001, 6.926, 23.979], [3.791, 3.531, 18.375], [3.752, 7.24, 22.164], [0.251, 7.24, 22.162], [9.002, 8.355, 22.446], [1.975, 5.793, 19.545], [8.966, 3.421, 20.247], [2.004, 3.109, 22.466], [9.003, 1.669, 23.988], [7.251, 7.239, 22.163], [7.254, 1.994, 22.171], [7.339, 5.986, 17.802], [7.354, 8.567, 18.285], [0.146, 4.533, 19.711], [5.505, 1.669, 23.988], [2.003, 9.731, 23.914], [1.807, 5.174, 16.126], [9.024, 8.525, 20.332], [3.747, 9.765, 21.961], [4.866, 4.898, 13.214], [3.921, 9.956, 12.601], [5.202, 3.476, 15.574], [8.916, 5.894, 20.059], [7.737, 7.744, 14.187], [3.1, 8.499, 15.596], [2.456, 4.039, 11.966], [9.047, 1.229, 16.95], [2.32, 0.057, 14.467], [9.738, 1.858, 13.105], [5.096, 0.979, 14.695], [5.965, 0.711, 11.206], [5.289, 5.884, 19.444], [1.974, 7.145, 17.424], [3.228, 8.125, 12.398], [7.695, 4.751, 11.418], [3.13, 1.793, 16.324], [5.875, 8.212, 16.025], [0.096, 1.031, 15.11]]}, "structure_after_r2SCAN": {"cell_angstrom": [10.5, 10.5, 29.0], "elements": "Si O O O O Si O Si O O O O O O O O Si O O O O Si Si O Si Si Si Si O O O O O O O O O Si O O O Si Si O O O Si O Si Si Si Si O O Si O O O O O O O Si Si O O Si Si O Si O O O O O O O Hf O O O O O O Hf Hf Hf Hf Hf Hf Hf O O Hf Hf Hf Hf Hf Hf Hf Hf Hf Hf O O O O O Hf O O O Hf O O Hf O O O O O O O O O O O O O Hf O O Hf O O O O O Hf O O O O O Ac O O O Ac O O Ac Ac Ac O O O Ac Mg Mg O O O", "tags": "0000011001100101111111111000100010000001101111100111010010010100111111102211121211121211122221211111122122122111212211122212221222112222111221121111111111111111111", "positions_angstrom": [[9.438, 1.567, 7.148], [3.667, 6.087, 7.307], [10.252, 8.343, 5.527], [7.912, 2.169, 7.301], [0.241, 3.894, 8.429], [1.935, 5.602, 11.487], [7.616, 10.148, 15.364], [0.986, 3.529, 7.056], [6.335, 0.138, 7.062], [4.539, 7.15, 13.73], [7.671, 7.768, 10.018], [3.45, 8.221, 8.831], [4.907, 9.695, 5.17], [1.462, 2.234, 10.239], [9.073, 8.654, 8.027], [1.072, 6.137, 12.763], [10.208, 5.675, 13.507], [6.376, 3.423, 11.304], [1.074, 5.61, 10.145], [5.41, 8.579, 10.997], [3.314, 6.383, 11.446], [6.219, 7.269, 10.494], [10.482, 9.183, 11.714], [10.354, 4.103, 13.932], [10.218, 4.956, 9.511], [6.342, 1.71, 7.418], [2.511, 9.424, 8.24], [1.383, 8.343, 5.731], [10.199, 8.223, 10.415], [2.467, 2.821, 7.178], [5.47, 8.047, 7.111], [5.261, 2.635, 6.601], [10.382, 0.254, 10.999], [9.355, 0.16, 6.367], [1.267, 4.969, 6.382], [10.402, 2.577, 6.292], [9.43, 6.233, 8.767], [3.481, 10.419, 5.582], [10.253, 1.352, 8.542], [1.821, 10.298, 9.367], [5.439, 6.56, 9.26], [2.72, 5.62, 6.061], [6.725, 0.413, 14.266], [6.476, 9.737, 13.111], [5.91, 2.043, 8.963], [7.512, 1.718, 13.792], [2.51, 2.522, 11.44], [7.583, 8.795, 5.782], [6.082, 9.27, 6.247], [5.63, 2.202, 10.552], [4.405, 7.534, 15.29], [9.125, 7.717, 9.323], [2.229, 6.995, 5.297], [1.452, 8.975, 12.326], [9.071, 9.065, 6.438], [2.196, 9.582, 5.012], [3.815, 8.436, 18.087], [1.453, 8.596, 7.337], [3.56, 4.339, 5.394], [6.405, 6.221, 11.688], [3.37, 10.364, 7.223], [9.347, 4.156, 10.585], [4.518, 7.212, 8.12], [3.714, 2.834, 6.081], [9.365, 9.239, 12.85], [10.031, 6.354, 15.016], [4.728, 1.842, 15.769], [5.395, 9.945, 11.893], [4.035, 2.371, 10.926], [0.704, 0.9, 9.745], [1.983, 1.727, 12.712], [3.457, 1.497, 5.151], [0.138, 9.685, 21.747], [3.642, 1.911, 21.955], [8.509, 3.524, 16.017], [0.232, 3.178, 17.777], [10.119, 5.67, 17.718], [7.141, 0.438, 23.336], [5.4, 3.375, 20.239], [7.136, 9.684, 21.749], [8.898, 5.996, 12.661], [6.761, 3.308, 18.115], [1.773, 3.174, 19.994], [5.388, 6.845, 23.767], [8.833, 7.123, 18.427], [3.64, 0.437, 23.334], [7.153, 4.554, 19.623], [7.229, 9.701, 19.702], [5.498, 7.35, 17.894], [1.889, 8.276, 22.231], [8.89, 3.029, 22.251], [8.887, 4.403, 23.72], [1.89, 1.588, 23.771], [0.071, 9.732, 19.467], [5.389, 8.275, 22.231], [2.027, 2.155, 17.931], [-0.061, 4.46, 16.031], [6.785, 4.391, 16.199], [3.771, 9.636, 19.639], [3.521, 4.7, 19.699], [5.179, 2.05, 18.713], [7.138, 5.695, 23.346], [3.638, 5.696, 23.345], [3.359, 0.955, 18.917], [8.888, 6.844, 23.766], [5.388, 9.65, 23.698], [5.454, 8.419, 20.089], [1.887, 4.403, 23.72], [5.39, 3.027, 22.252], [5.68, 1.288, 16.951], [6.728, 5.471, 14.598], [0.82, 0.551, 18.174], [0.138, 5.694, 23.344], [1.892, 8.89, 20.048], [3.637, 4.435, 21.766], [0.14, 0.438, 23.334], [8.766, 0.311, 19.146], [5.665, 0.434, 19.737], [4.308, 6.318, 16.454], [0.138, 4.436, 21.765], [5.389, 4.403, 23.72], [7.139, 4.437, 21.765], [10.324, 8.426, 17.957], [0.139, 1.913, 21.956], [8.892, 9.648, 23.699], [1.888, 6.844, 23.765], [3.706, 3.421, 18.181], [3.639, 7.159, 21.95], [0.138, 7.158, 21.948], [8.889, 8.274, 22.232], [1.858, 5.697, 19.351], [8.85, 3.332, 20.069], [1.891, 3.027, 22.251], [8.89, 1.587, 23.773], [7.139, 7.158, 21.948], [7.141, 1.913, 21.957], [7.235, 5.881, 17.652], [7.251, 8.444, 18.115], [0.044, 4.42, 19.488], [5.392, 1.588, 23.774], [1.89, 9.65, 23.7], [1.796, 4.805, 16.158], [8.918, 8.424, 20.136], [3.634, 9.684, 21.746], [4.851, 4.834, 13.044], [3.916, 9.969, 12.456], [5.173, 3.358, 15.386], [8.816, 5.803, 19.891], [7.73, 7.748, 14.08], [3.007, 8.377, 15.377], [2.421, 4.086, 11.886], [8.949, 1.181, 16.769], [2.247, 0.011, 14.318], [9.721, 1.936, 12.938], [5.111, 0.83, 14.546], [5.99, 0.721, 11.123], [5.174, 5.778, 19.256], [1.849, 7.017, 17.149], [3.27, 8.122, 12.236], [7.808, 4.861, 11.427], [3.135, 1.674, 16.146], [5.771, 8.165, 15.906], [0.091, 1.182, 15.02]]}, "run_times": ["melt and quench of 2 cells with the learned potential PET-MAD, 64 runs (163 atoms): 2,132 to 4,833 s each on 4 vCPUs (AMD EPYC, Intel Xeon).", "r²SCAN relaxation, 127 runs (163 atoms): 269 to 2,180 s each on 16 vCPUs (AMD EPYC, Intel Xeon).", "HSE06 single point, 4 runs (163 atoms): 701 to 1,604 s each on 16 vCPUs (AMD EPYC, Intel Xeon)."]}